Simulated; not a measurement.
{"formula": "Hg3S2Cl2", "space_group": "I2_13", "property": "spin–orbit splittings at the band edges", "method": {"name": "r²SCAN with spin–orbit coupling", "program": "dft", "known_error": "In our tests on 11 semiconductors with no atom heavier than tellurium, r²SCAN's split-off energies were typically 5% under the measured ones (in Carrier and Wei, arXiv:cond-mat/0403409), while its gaps are usually too narrow, and its spin splittings have had only one test against measurement (Sakano et al., arXiv:1205.3005)."}, "notes": ["The bands, and so the gap, were made self-consistent with spin–orbit coupling, with no atom moved.", "Coordinates of k are in the reciprocal axes of the conventional cell.", "The remaining notes are on the crystal's structure and ground state.", "The gap in r²SCAN+rVV10 is typically 20 to 30% too narrow, by our tests."], "caution": "The crystal's structure or ground state is in some doubt; see the notes after the results.", "values": {"r²SCAN_gap_without_the_coupling_eV": 2.47, "r²SCAN_gap_with_the_coupling_eV": 2.42, "valence_top_at": "near k = (0.25, 0, 0)", "conduction_bottom_at": "Γ", "valence_spin_splitting_meV": 40, "conduction_spin_splitting_meV": 0, "conduction_spin_splitting_coefficient_α_eV_Å": "under 0.05"}, "measured": ["Measured: band gap 2.56 eV (indirect)."], "structure": {"cell": {"a": 8.941}, "sites": [["Hg", "12b", 0.3032, 0, 0.25], ["S", "8a", 0.2681, 0.2681, 0.2681], ["Cl", "8a", 0.0131, 0.0131, 0.0131]], "relaxed_in": "r²SCAN+rVV10", "starting_structure": "a measured one from the Crystallography Open Database"}, "ground_state": {"method": "r²SCAN+rVV10", "program": "dft", "energy_above_hull_meV_per_atom": 0, "magnetic_order": "none"}, "notes_on_the_results": {"notes": ["Without the coupling, neither edge is a threefold level that lies clear of the other bands, so no split-off energy is given.", "Spins at the valence edge: the band's two branches lie 40 meV apart. The edge lies 0.176 Å⁻¹ from Γ, where time reversal makes them meet, and 25 meV higher than the band there. At Γ the level is fourfold, or nearly, so no one linear coefficient describes it. In the directions that were tried, a step of 0.004 Å⁻¹ parts the two levels nearest the gap as an α of up to 0.06 eV Å would, which doesn't count.", "Spins at the conduction edge: the band's two branches lie within 1 meV of each other. Near Γ they have no splitting that is linear in k, or one with a coefficient under 0.05 eV Å. The fit gives about 0.023, which is too small to be resolved here.", "The remaining notes are on the crystal's structure and ground state.", "Only estimates put some other structures of this formula higher, so one may still be lower. They rest on stored DFT results in the DFT code's r²SCAN, shifted by a fit to the scale of the DFT code's r²SCAN+rVV10. Only the shift depends on structures that a learned potential relaxed."]}, "run_times": {"this_property": ["r²SCAN single point, 2 runs (14 atoms): 7 s (3×3×3 k-mesh) and 7 s (5×5×5 k-mesh) on 4 vCPUs.", "r²SCAN single point with band energies, 2 runs (14 atoms, 3×3×3 k-mesh): 7 s (bands at 9 k-points) and 22 s (bands at 21 k-points) on 4 vCPUs.", "r²SCAN+SOC single point with band energies (14 atoms, 3×3×3 k-mesh, with a search for the band edges over many further k-points): 37 s on 16 vCPUs (AMD EPYC).", "Together these used 13 vCPU-minutes."]}}